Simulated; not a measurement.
{"material": "P-3m1 Co₂AlSi₂(0001) on Pnma NiGe(101)", "family": "joints between two conductors", "design": {"substrate": "NiGe", "film": "Co2AlSi2", "fit": 1}, "method": "One abrupt interface between two stoichiometric slabs in vacuum, at 0 K, with the film strained to the substrate. Indices are on the axes of each space group's standard setting. Each crystal was relaxed beforehand in r²SCAN+rVV10 in VASP. The learned potential PET-MAD ranked its faces and endings, and with D3 chose the arrangement, and but for magnetic metals and some other magnets set the film's thinning and inner displacements and each slab's far face, which DFT holds as they are. r²SCAN+rVV10 in our DFT code (PAW, 480 eV, dipole correction) relaxed up to 6 Å on each side of the interface, and the same atoms of each slab alone, for up to three pairs of endings. The values are those of the pair with the highest work of separation less the cost of its two cuts, which is the potential's less what the bare slabs gain in DFT.", "check_against_measurements": {"summary": "The works were compared with published values for 30 pairs. The 6 pairs of solid elements, whose values rest on estimated surface energies, were 0.27 J/m² off (root mean square), but the 24 of a metal on a carbide, nitride or boride, mostly measured as liquid drops and then raised by 28% (the median by which the solid metals' calculated surface energies exceed their liquids' measured surface tensions), were 1.3 J/m² too high on average, and their differences hardly beat predicting none (1.15 against 1.26 J/m²). The work functions of 41 faces, nearly all of elements, were 0.31 eV off, and 0.11 eV too low on average. Works between other compounds, and the distance, are unchecked. About a fifth of the library was added after this comparison: most of its magnets, ordered alloys and semimetals, every crystal of over 24 atoms, and those with Pr, Nd or a noble gas.", "properties": {"work of separation": {"bar": "missed, with an error in a change of 1.18 J/m², against a bar of 0.45 and 1.44 for predicting no change", "least_change_taken_as_resolved": "1.45 J/m²"}, "contact potential": {"bar": "missed, with an error in a change of 0.41 eV, against a bar of 0.30 and 0.82 for predicting no change", "least_change_taken_as_resolved": "0.45 eV"}}}, "warnings": ["Nothing tests how far the two crystals would react in time, or whether this interface could be grown. Other faces, endings or oxygen contents can give very different values."], "substrate": {"formula": "NiGe", "space_group": "Pnma", "lattice_lengths_A": [5.315, 3.426, 5.777], "face": "(101)", "cells_in_the_ending": 1, "outer_planes_before_relaxing": "Ni₂Ge, Ge at 0.8 Å, Ge at 1.6 Å, Ni₂Ge at 2.4 Å", "on_the_relaxed_bare_face": "each element's outermost atom lies at a depth of 0.0 Å for Ge and 0.1 Å for Ni", "bare_work_function_eV": 4.74}, "film": {"formula": "Co2AlSi2", "space_group": "P-3m1", "lattice_lengths_A": [3.884, 3.884, 4.58], "face": "(0001)", "cells_in_the_ending": 1, "outer_planes_before_relaxing": "Si, Co at 0.9 Å, Al at 1.6 Å, Co at 2.3 Å", "on_the_relaxed_bare_face": "each element's outermost atom lies at a depth of 0.0 Å for Si, 0.7 Å for Co and 1.4 Å for Al", "note": "The lattice lengths are the unstrained crystal's, and the bare levels the strained film's.", "bare_work_function_eV": 5.16}, "fit": "4 cells of Co₂AlSi₂(0001) on 2 of NiGe(101), with [1-100] along [010], in 53.8 Å² and 108 atoms; the film is strained by +1.8% and +1.1% in the plane and −0.4% along its normal", "values": {"work_of_separation_J_per_m2": 2.91, "shortest_distance_across_A": 2.14, "contact_potential_eV": 0.42}, "standard_errors": {"work_of_separation_J_per_m2": 0.09, "contact_potential_eV": 0.13, "shortest_distance_across_A": 0.08}, "definitions": {"work_of_separation_J_per_m2": "The energy to part the interface into two relaxed slabs, with the film still strained.", "shortest_distance_across_A": "The shortest distance between an atom of the substrate and one of the film.", "contact_potential_eV": "The film's work function less the substrate's, on the bare faces that join.", "standard_errors": "Rough allowances for tied endings, a field in a slab, charge in r²SCAN's bands or a semimetal's gap on the k-mesh. They aren't statistical, and leave out the method's own error."}, "search": ["the learned potential PET-MAD, with D3's dispersion, relaxed 32 placings of 2 pairs of endings, and has a work of separation of 3.22 J/m² for this one", "NiGe ends, before relaxing and in one cell of its face, in Ni₂Ge, Ge at 0.8 Å, Ge at 1.6 Å, Ni₂Ge at 2.4 Å", "Co₂AlSi₂ ends, before relaxing and in one cell of its face, in Si, Co at 0.9 Å, Al at 1.6 Å, Co at 2.3 Å"], "other_endings": ["in the same DFT with NiGe ending in Ge, Ni₂Ge at 0.8 Å, Ni₂Ge at 2.3 Å, which ranks 0.06 J/m² behind: contact potential +0.16 eV and work of separation 2.73 J/m², with a bare work function of 5.00 eV for NiGe and Si–Ni nearest across (its joined cell's furthest atom, of Ge, moved 0.29 Å)", "another pair of endings ties with the first, in this ranking or in the potential's alone, so its values could have come first"], "bonding": "shortest distance across 2.14 Å (Si–Ni, the film's atom first); contacts within 1.17 times their covalent radii and 0.7 Å of both atoms' shortest: Si–Ni 11.2 per nm² at 2.14–2.46 Å, Co–Ge 5.6 per nm² at 2.53–2.75 Å, Co–Ni 5.6 per nm² at 2.56–2.77 Å, Si–Ge 7.4 per nm² at 2.57–2.69 Å", "structure": {"cell_A": [[6.851, 0.0, 0.0], [0.0, 7.85, 0.0], [0.0, 0.0, 38.4]], "symbols": "Ni Ni Ge Ge Ge Ge Ni Ni Ni Ni Ge Ge Ge Ge Ni Ni Ni Ni Ge Ge Ge Ge Ni Ni Ni Ni Ge Ge Ge Ge Ni Ni Ni Ni Ge Ge Ge Ge Ni Ni Ni Ni Ge Ge Ge Ge Ni Ni Si Co Al Co Si Si Co Al Co Si Si Co Al Co Si Si Co Al Co Si Si Co Al Co Si Si Co Al Co Si Si Co Al Co Si Si Co Al Co Si Si Co Al Co Si Si Co Al Co Si Si Co Al Co Si Si Co Al Co Si", "substrate_atoms": 48, "positions_from_the_learned_potential_A": [[2.57, 3.75, 7.43], [0.85, 7.66, 7.48], [2.57, 1.44, 7.29], [2.57, 6.05, 7.92], [0.86, 3.99, 8.91], [0.86, 0.8, 9.56], [2.57, 2.42, 9.71], [0.85, 6.31, 9.72], [2.57, 0.19, 11.18], [0.86, 4.07, 11.24], [2.57, 5.72, 11.29], [2.57, 2.52, 12.0], [0.86, 0.42, 12.83], [0.86, 5.08, 13.53], [2.56, 6.74, 13.59], [0.85, 2.76, 13.61], [2.65, 4.58, 15.09], [0.86, 0.54, 15.16], [2.57, 2.21, 15.14], [2.58, 6.88, 15.94], [0.83, 4.82, 16.73], [0.86, 1.58, 17.42], [2.6, 3.3, 17.21], [0.79, 7.08, 17.5], [6.0, 3.75, 7.43], [4.28, 7.66, 7.48], [5.99, 1.44, 7.29], [5.99, 6.05, 7.92], [4.28, 3.99, 8.91], [4.28, 0.8, 9.56], [6.0, 2.42, 9.71], [4.28, 6.31, 9.72], [5.99, 0.19, 11.18], [4.28, 4.07, 11.24], [5.99, 5.72, 11.29], [5.99, 2.52, 12.0], [4.28, 0.42, 12.81], [4.28, 5.1, 13.45], [6.0, 6.74, 13.56], [4.29, 2.78, 13.61], [5.92, 4.52, 15.08], [4.25, 0.54, 15.12], [5.99, 2.18, 15.18], [5.95, 6.84, 15.87], [4.3, 4.84, 17.08], [4.31, 1.61, 17.37], [6.07, 3.2, 17.32], [4.32, 7.17, 17.56], [3.78, 4.38, 31.11], [2.64, 6.35, 30.37], [1.49, 4.38, 29.72], [3.78, 4.38, 28.84], [2.63, 6.35, 28.06], [3.78, 4.39, 26.62], [2.63, 6.35, 25.79], [1.49, 4.38, 25.06], [3.77, 4.38, 24.33], [2.64, 6.35, 23.49], [3.78, 4.4, 22.07], [2.66, 6.35, 21.25], [1.5, 4.38, 20.54], [3.73, 4.42, 19.68], [2.57, 6.45, 18.95], [3.78, 0.46, 31.11], [2.64, 2.42, 30.37], [1.49, 0.46, 29.72], [3.78, 0.46, 28.84], [2.63, 2.42, 28.06], [3.78, 0.46, 26.62], [2.63, 2.42, 25.79], [1.49, 0.46, 25.06], [3.77, 0.46, 24.33], [2.63, 2.43, 23.51], [3.8, 0.45, 22.09], [2.63, 2.43, 21.29], [1.5, 0.46, 20.58], [3.8, 0.5, 19.77], [2.61, 2.37, 19.13], [0.35, 6.35, 31.11], [6.06, 0.46, 30.37], [4.92, 6.35, 29.72], [0.35, 6.35, 28.84], [6.06, 0.46, 28.06], [0.35, 6.35, 26.62], [6.06, 0.46, 25.79], [4.92, 6.35, 25.06], [0.35, 6.35, 24.33], [6.05, 0.46, 23.49], [0.35, 6.35, 22.11], [6.06, 0.48, 21.26], [4.9, 6.35, 20.54], [0.37, 6.32, 19.87], [6.08, 0.27, 18.99], [0.35, 2.42, 31.11], [6.06, 4.38, 30.37], [4.92, 2.42, 29.72], [0.35, 2.42, 28.84], [6.06, 4.38, 28.06], [0.35, 2.43, 26.62], [6.06, 4.39, 25.79], [4.92, 2.42, 25.06], [0.35, 2.42, 24.33], [6.05, 4.38, 23.5], [0.33, 2.42, 22.08], [6.04, 4.38, 21.27], [4.92, 2.45, 20.53], [0.31, 2.41, 19.74], [6.13, 4.5, 19.06]], "relaxed_positions_A": [[2.57, 3.75, 7.43], [0.85, 7.66, 7.48], [2.57, 1.44, 7.29], [2.57, 6.05, 7.92], [0.86, 3.99, 8.91], [0.86, 0.8, 9.56], [2.57, 2.42, 9.71], [0.85, 6.31, 9.72], [2.57, 0.19, 11.18], [0.86, 4.07, 11.24], [2.57, 5.72, 11.29], [2.57, 2.52, 12.0], [0.86, 0.42, 12.8], [0.86, 5.1, 13.53], [2.57, 6.75, 13.59], [0.85, 2.78, 13.61], [2.64, 4.55, 15.08], [0.86, 0.51, 15.12], [2.57, 2.19, 15.15], [2.58, 6.86, 15.94], [0.84, 4.82, 16.73], [0.85, 1.58, 17.42], [2.58, 3.3, 17.23], [0.78, 7.09, 17.5], [6.0, 3.75, 7.43], [4.28, 7.66, 7.48], [5.99, 1.44, 7.29], [5.99, 6.05, 7.92], [4.28, 3.99, 8.91], [4.28, 0.8, 9.56], [6.0, 2.42, 9.71], [4.28, 6.31, 9.72], [5.99, 0.19, 11.18], [4.28, 4.07, 11.24], [5.99, 5.72, 11.29], [5.99, 2.52, 12.0], [4.28, 0.44, 12.79], [4.29, 5.11, 13.46], [5.99, 6.75, 13.58], [4.3, 2.79, 13.63], [5.94, 4.49, 15.07], [4.27, 0.53, 15.1], [6.01, 2.17, 15.19], [5.95, 6.81, 15.89], [4.31, 4.83, 17.08], [4.3, 1.63, 17.36], [6.08, 3.21, 17.33], [4.3, 7.19, 17.55], [3.75, 4.38, 31.16], [2.61, 6.34, 30.42], [1.47, 4.38, 29.77], [3.75, 4.38, 28.9], [2.61, 6.35, 28.11], [3.75, 4.39, 26.67], [2.61, 6.35, 25.84], [1.47, 4.38, 25.11], [3.75, 4.38, 24.38], [2.62, 6.34, 23.52], [3.74, 4.4, 22.11], [2.63, 6.34, 21.28], [1.47, 4.37, 20.56], [3.7, 4.42, 19.67], [2.56, 6.47, 18.96], [3.75, 0.46, 31.16], [2.61, 2.42, 30.42], [1.47, 0.46, 29.77], [3.75, 0.46, 28.9], [2.61, 2.42, 28.11], [3.75, 0.46, 26.67], [2.61, 2.42, 25.84], [1.47, 0.46, 25.11], [3.75, 0.46, 24.38], [2.61, 2.42, 23.54], [3.78, 0.44, 22.13], [2.58, 2.42, 21.32], [1.47, 0.45, 20.59], [3.78, 0.49, 19.81], [2.59, 2.35, 19.15], [0.33, 6.34, 31.16], [6.04, 0.46, 30.42], [4.9, 6.35, 29.77], [0.33, 6.34, 28.9], [6.03, 0.46, 28.11], [0.33, 6.35, 26.67], [6.03, 0.46, 25.84], [4.89, 6.35, 25.11], [0.32, 6.35, 24.38], [6.04, 0.46, 23.52], [0.33, 6.35, 22.15], [6.03, 0.47, 21.28], [4.88, 6.34, 20.56], [0.35, 6.3, 19.89], [6.06, 0.26, 19.0], [0.33, 2.42, 31.16], [6.04, 4.38, 30.42], [4.9, 2.42, 29.77], [0.33, 2.42, 28.9], [6.03, 4.38, 28.11], [0.33, 2.42, 26.67], [6.03, 4.38, 25.84], [4.89, 2.42, 25.11], [0.32, 2.42, 24.38], [6.03, 4.38, 23.53], [0.29, 2.42, 22.12], [5.99, 4.37, 21.3], [4.88, 2.44, 20.57], [0.28, 2.4, 19.75], [6.08, 4.5, 19.08]], "largest_force_eV_per_A": 0.013}, "run_times": ["structure search with the learned potential PET-MAD and D3 (108 atoms): 150 s on 16 vCPUs (AMD EPYC).", "r²SCAN+rVV10 relaxation of a slab in our DFT code, 5 runs (48 to 108 atoms): 58 to 280 s each on 16 vCPUs (AMD EPYC, Intel Xeon).", "r²SCAN+rVV10 single point of a slab in our DFT code, 5 runs (48 to 108 atoms): 50 to 487 s each on 16 vCPUs (AMD EPYC, Intel Xeon)."]}